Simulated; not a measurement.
{"formula": "Ba2GeSe2S2", "space_group": "P2_1/m", "property": "infrared spectrum", "method": {"name": "r²SCAN+rVV10, from the harmonic vibrations at Γ and the Born charges, with the response to a field in r²SCAN", "program": "dft", "known_error": "In our tests of r²SCAN on 200 measured infrared and Raman lines of 41 crystals, half of the frequencies were within 1.6% and nine in ten within 7%, soft ones worst, but no intensity was compared with a measurement."}, "notes": ["By symmetry, the optical modes are 13Ag + 8Bg, seen in Raman spectra alone; and 7Au + 11Bu, seen in infrared spectra alone.", "Only a few kinds of bond are examined in naming a mode's motion, so it may also stretch others.", "The lines are at their harmonic, transverse frequencies. Stability away from Γ wasn't calculated. Intensities are areas, averaged over directions and for a mole of the formula as it's written. A relative one has the largest as 100, and is null where symmetry forbids the line. Brackets give the direction of the field that is absorbed. Only the main shares of the kinetic energy are given.", "The remaining notes are on the crystal's structure and ground state.", "The gap in r²SCAN+rVV10 is typically 20 to 30% too narrow, by our tests."], "caution": "Some of these results are doubtful; see the notes after them.", "values": {"infrared_active_lines": 18, "strongest_line_cm-1": 286, "its_intensity_km_per_mol": 272, "total_intensity_km_per_mol": 1551, "highest_polar_longitudinal_frequency_cm-1": 409, "lines": [{"frequency_cm-1": 49, "symmetry": "Ag", "relative_intensity": null, "raman_active": true, "kinetic_energy": "Ba 58%, Se 28%"}, {"frequency_cm-1": 57, "symmetry": "Au (∥ b)", "relative_intensity": 12, "raman_active": false, "kinetic_energy": "Ba 56%, Se 40%"}, {"frequency_cm-1": 62, "symmetry": "Bg", "relative_intensity": null, "raman_active": true, "kinetic_energy": "Ba 54%, Se 34%"}, {"frequency_cm-1": 64, "symmetry": "Au (∥ b)", "relative_intensity": 21, "raman_active": false, "kinetic_energy": "Ba 57%, Se 35%"}, {"frequency_cm-1": 66, "symmetry": "Bu (⊥ b)", "relative_intensity": 7, "raman_active": false, "kinetic_energy": "Ba 88%"}, {"frequency_cm-1": 68, "symmetry": "Bg", "relative_intensity": null, "raman_active": true, "kinetic_energy": "Ba 60%, Se 23%"}, {"frequency_cm-1": 69, "symmetry": "Ag", "relative_intensity": null, "raman_active": true, "kinetic_energy": "Ba 50%, Se 23%, Ge 18%"}, {"frequency_cm-1": 73, "symmetry": "Ag", "relative_intensity": null, "raman_active": true, "kinetic_energy": "Ba 68%, Se 29%"}, {"frequency_cm-1": 75, "symmetry": "Au (∥ b)", "relative_intensity": 0, "raman_active": false, "kinetic_energy": "Se 74%, Ba 23%", "motion": "turns GeSe₂S₂ groups"}, {"frequency_cm-1": 76, "symmetry": "Bg", "relative_intensity": null, "raman_active": true, "kinetic_energy": "Se 79%", "motion": "turns GeSe₂S₂ groups"}, {"frequency_cm-1": 84, "symmetry": "Bu (⊥ b)", "relative_intensity": 7, "raman_active": false, "kinetic_energy": "Se 78%, Ba 19%", "motion": "turns GeSe₂S₂ groups"}, {"frequency_cm-1": 85, "symmetry": "Ag", "relative_intensity": null, "raman_active": true, "kinetic_energy": "Ba 83%"}, {"frequency_cm-1": 86, "symmetry": "Bg", "relative_intensity": null, "raman_active": true, "kinetic_energy": "Ba 64%, Se 33%"}, {"frequency_cm-1": 96, "symmetry": "Ag", "relative_intensity": null, "raman_active": true, "kinetic_energy": "Se 46%, Ge 26%, Ba 23%", "motion": "shifts GeSe₂S₂ groups"}, {"frequency_cm-1": 99, "symmetry": "Ag", "relative_intensity": null, "raman_active": true, "kinetic_energy": "Se 55%, Ba 43%"}, {"frequency_cm-1": 101, "symmetry": "Bu (⊥ b)", "relative_intensity": 56, "raman_active": false, "kinetic_energy": "Ba 63%, Se 29%"}, {"frequency_cm-1": 106, "symmetry": "Bu (⊥ b)", "relative_intensity": 28, "raman_active": false, "kinetic_energy": "Ba 47%, Se 31%, Ge 20%"}, {"frequency_cm-1": 111, "symmetry": "Ag", "relative_intensity": null, "raman_active": true, "kinetic_energy": "Ba 39%, Se 33%"}, {"frequency_cm-1": 117, "symmetry": "Bg", "relative_intensity": null, "raman_active": true, "kinetic_energy": "Ge 36%, S 35%, Se 23%"}, {"frequency_cm-1": 119, "symmetry": "Bu (⊥ b)", "relative_intensity": 18, "raman_active": false, "kinetic_energy": "Ba 59%, Se 20%"}, {"frequency_cm-1": 121, "symmetry": "Au (∥ b)", "relative_intensity": 6, "raman_active": false, "kinetic_energy": "Ge 43%, S 31%, Se 16%"}, {"frequency_cm-1": 124, "symmetry": "Ag", "relative_intensity": null, "raman_active": true, "kinetic_energy": "Se 57%, Ba 28%", "motion": "bends GeSe₂S₂ groups"}, {"frequency_cm-1": 127, "symmetry": "Bu (⊥ b)", "relative_intensity": 0, "raman_active": false, "kinetic_energy": "Se 62%, Ba 17%", "motion": "bends GeSe₂S₂ groups"}, {"frequency_cm-1": 167, "symmetry": "Au (∥ b)", "relative_intensity": 38, "raman_active": false, "kinetic_energy": "S 86%", "motion": "bends GeSe₂S₂ groups"}, {"frequency_cm-1": 170, "symmetry": "Bg", "relative_intensity": null, "raman_active": true, "kinetic_energy": "S 88%", "motion": "bends GeSe₂S₂ groups"}, {"frequency_cm-1": 179, "symmetry": "Au (∥ b)", "relative_intensity": 12, "raman_active": false, "kinetic_energy": "S 94%", "motion": "bends GeSe₂S₂ groups"}, {"frequency_cm-1": 188, "symmetry": "Bg", "relative_intensity": null, "raman_active": true, "kinetic_energy": "S 92%", "motion": "bends GeSe₂S₂ groups"}, {"frequency_cm-1": 205, "symmetry": "Bu (⊥ b)", "relative_intensity": 55, "raman_active": false, "kinetic_energy": "S 79%", "motion": "bends GeSe₂S₂ groups"}, {"frequency_cm-1": 217, "symmetry": "Ag", "relative_intensity": null, "raman_active": true, "kinetic_energy": "S 66%, Se 29%", "motion": "bends GeSe₂S₂ groups"}, {"frequency_cm-1": 224, "symmetry": "Ag", "relative_intensity": null, "raman_active": true, "kinetic_energy": "S 75%, Se 24%", "motion": "bends GeSe₂S₂ groups"}, {"frequency_cm-1": 230, "symmetry": "Bu (⊥ b)", "relative_intensity": 6, "raman_active": false, "kinetic_energy": "S 52%, Se 45%"}, {"frequency_cm-1": 253, "symmetry": "Ag", "relative_intensity": null, "raman_active": true, "kinetic_energy": "Ge 35%, S 35%, Se 29%", "motion": "stretches Ge–Se symmetrically"}, {"frequency_cm-1": 254, "symmetry": "Bu (⊥ b)", "relative_intensity": 65, "raman_active": false, "kinetic_energy": "S 43%, Ge 31%, Se 23%"}, {"frequency_cm-1": 285, "symmetry": "Ag", "relative_intensity": null, "raman_active": true, "kinetic_energy": "Ge 63%, Se 33%", "motion": "stretches Ge–Se antisymmetrically"}, {"frequency_cm-1": 286, "symmetry": "Bu (⊥ b)", "relative_intensity": 100, "raman_active": false, "kinetic_energy": "Ge 66%, Se 32%", "motion": "stretches Ge–Se antisymmetrically"}, {"frequency_cm-1": 389, "symmetry": "Au (∥ b)", "relative_intensity": 97, "raman_active": false, "kinetic_energy": "S 66%, Ge 34%", "motion": "stretches Ge–S antisymmetrically"}, {"frequency_cm-1": 390, "symmetry": "Bg", "relative_intensity": null, "raman_active": true, "kinetic_energy": "S 66%, Ge 34%", "motion": "stretches Ge–S antisymmetrically"}, {"frequency_cm-1": 396, "symmetry": "Ag", "relative_intensity": null, "raman_active": true, "kinetic_energy": "S 78%, Ge 22%", "motion": "stretches Ge–S symmetrically"}, {"frequency_cm-1": 401, "symmetry": "Bu (⊥ b)", "relative_intensity": 41, "raman_active": false, "kinetic_energy": "S 78%, Ge 22%", "motion": "stretches Ge–S symmetrically"}]}, "structure": {"cell": {"a": 6.955, "b": 6.854, "c": 8.992, "beta": 108.91}, "sites": [["Ba", "2e", 0.211, 0.25, 0.0464], ["Ba", "2e", 0.2632, 0.25, 0.5682], ["Ge", "2e", 0.7918, 0.25, 0.208], ["Se", "2e", 0.592, 0.25, 0.3745], ["Se", "2e", 0.6297, 0.25, 0.9336], ["S", "4f", 0.0013, 0.0031, 0.734]], "relaxed_in": "r²SCAN+rVV10", "starting_structure": "a calculated one from the Open Quantum Materials Database"}, "ground_state": {"method": "r²SCAN+rVV10", "program": "dft", "energy_above_hull_meV_per_atom": 0, "magnetic_order": "none"}, "notes_on_the_results": {"notes": ["The second strongest line, at 389 cm⁻¹, is 97% as strong as the strongest, so a small error could make them change places.", "The Born charges, as means over directions and each element's atoms, are 2.69 for Ba, 2.43 for Ge, −1.97 for Se and −1.93 for S. A line's dipole needn't follow from the mean Born charges, since their principal values run from 2.17 to 3.33 for Ba and from −2.96 to −1.52 for Se."]}, "run_times": {"this_property": ["r²SCAN+rVV10 finite-difference Γ-point phonons with their ground state (14 atoms, 36 k-points): 1.8 min on 16 vCPUs (Intel Xeon).", "r²SCAN DFPT permittivity and Born charges with their ground state (14 atoms, 36 k-points, further k-points of its own for the field's response): 58 s on 16 vCPUs (AMD EPYC).", "Together these used 45 vCPU-minutes."]}}